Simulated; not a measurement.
{"formula": "KNiIO6", "space_group": "P312", "property": "spin–orbit splittings at the band edges", "method": {"name": "r²SCAN with spin–orbit coupling", "program": "dft", "known_error": "In our tests on 11 semiconductors with no atom heavier than tellurium, r²SCAN's split-off energies were typically 5% under the measured ones (in Carrier and Wei, arXiv:cond-mat/0403409), while its gaps are usually too narrow, and its spin splittings have had only one test against measurement (Sakano et al., arXiv:1205.3005)."}, "notes": ["The bands, and so the gap, were made self-consistent with spin–orbit coupling, with no atom moved.", "Coordinates of k are in the reciprocal axes of the conventional cell.", "The remaining notes are on the crystal's structure and ground state.", "The gap in r²SCAN is typically 20 to 30% too narrow, by our tests."], "structure": {"cell": {"a": 4.954, "c": 6.076}, "sites": [["K", "1a", 0, 0, 0], ["Ni", "1d", "1/3", "2/3", 0.5], ["I", "1f", "2/3", "1/3", 0.5], ["O", "6l", 0.0028, 0.3769, 0.6733]], "relaxed_in": "r²SCAN", "starting_structure": "a calculated one from the Materials Project"}, "values": {"r²SCAN_gap_without_the_coupling_eV": 1.77, "r²SCAN_gap_with_the_coupling_eV": 1.74, "valence_top_at": "K", "conduction_bottom_at": "near k = (0.67, −0.33, 0.17)", "valence_spin_splitting_meV": 60, "conduction_spin_splitting_meV": 9}, "ground_state": {"method": "r²SCAN", "program": "dft", "energy_above_hull_meV_per_atom": 0, "magnetic_order": "none"}, "notes_on_the_results": {"notes": ["Without the coupling, neither edge is a threefold level that lies clear of the other bands, so no split-off energy is given.", "Spins at the valence edge: the band's two branches lie 60 meV apart, with their spins along [0 0 1]. The edge is a valley away from the k-points at which time reversal makes them meet, so it has no linear coefficient. Of such points the band comes nearest to the edge at M, 134 meV lower, near which its branches part by 2αk, with α of 0.16 eV Å along [0 1 0] and next to nothing across it.", "Spins at the conduction edge: the band's two branches lie 8.6 meV apart. The edge is a valley away from the k-points at which time reversal makes them meet, so it has no linear coefficient. Of such points the band comes nearest to the edge at L, 120 meV higher, near which its branches part by 2αk, with α of 0.05 eV Å roughly along [0 1 0] and next to nothing across it."]}, "run_times": {"this_property": ["r²SCAN+SOC single point with band energies (9 atoms, 81 k-points, with a search for the band edges over many further k-points): 20 s on 16 vCPUs (AMD EPYC)."]}}